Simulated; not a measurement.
{"formula": "BeSiSb2", "space_group": "I-42d", "property": "Pockels effect", "method": {"name": "r²SCAN perturbation theory for χ⁽²⁾, the Raman tensors and the Born charges, and r²SCAN+rVV10 finite displacements for the vibrations at Γ, in a clamped cell at 0 K and at low optical frequency", "program": "The DFT code, with our own scripts for combining those by Veithen, Gonze and Ghosez's formula", "known_error": "In our tests on three crystals whose gaps in r²SCAN are under 1.5 eV, CdSe's r was 0.9 times the measured one, GaAs's 1.4 times, and CuCl's had the wrong sign."}, "notes": ["r is in Voigt's notation, with x, y and z along a, b and c. Symmetry gives the entries that aren't listed, and all change sign in the inverted crystal.", "Each largest value is over all polarisations of the light and directions of the field. The field's sense, which isn't given, is the one that makes r positive, and its parts' signs follow that.", "A field E changes the refractive index n by −n³rE/2.", "The values leave out spin–orbit coupling.", "The remaining notes are on the crystal's structure and ground state.", "Without spin–orbit coupling, a narrow gap in r²SCAN+rVV10 of a compound of Sb, Te, Hg or Tl can be too wide as well as too narrow.", "With spin–orbit coupling a gap in r²SCAN+rVV10 is usually too narrow, so it needn't be nearer the real one than the gap without."], "values": {"largest_r_pm_per_V": 1.5, "largest_n3r_pm_per_V": 63.1, "largest_n3r_over_the_permittivity_along_the_field_pm_per_V": 5.08, "of_the_largest_r": {"light_polarised": "at θ = 55° from z and φ = 45° from x", "field": "at θ = 54° from z and φ = 45° from x", "electrons_part_pm_per_V": 1.57, "ions_part_pm_per_V": -0.08, "clamped_permittivity_along_the_field": 12.4, "vibrations_that_give_most": [{"frequency_cm-1": 109, "part_pm_per_V": 0.19, "kinetic_energy": "94% on Sb"}, {"frequency_cm-1": 121, "part_pm_per_V": 0.13, "kinetic_energy": "90% on Sb"}, {"frequency_cm-1": 486, "part_pm_per_V": -0.12, "kinetic_energy": "94% on Be"}]}, "r_pm_per_V": {"r63": -1.3, "r41": -1.29}, "electrons_parts_pm_per_V": {"r63": -1.35, "r41": -1.37}, "ions_parts_pm_per_V": {"r63": 0.05, "r41": 0.07}, "refractive_indices_for_light_polarised": {"across c": 3.487, "along c": 3.472}}, "structure": {"cell": {"a": 5.795, "c": 11.588}, "sites": [["Be", "4a", 0, 0, 0], ["Si", "4b", 0, 0, 0.5], ["Sb", "8d", 0.2283, 0.25, 0.125]], "relaxed_in": "r²SCAN+rVV10", "starting_structure": "a calculated one from the Alexandria database"}, "ground_state": {"method": "r²SCAN+rVV10", "program": "dft", "energy_above_hull_meV_per_atom": 39, "magnetic_order": "none"}, "notes_on_the_results": {"notes": ["The electrons' response keeps r²SCAN's own gap, which is about 0.6 eV on its k-mesh, though a mesh can miss the band edges. The cell is clamped, as above its acoustic resonances, so the part that a piezoelectric strain adds is left out.", "The product n³r is largest for about the same light and field as r.", "The ratio of n³r to the clamped permittivity along the field is largest for about the same light and field as r."]}, "run_times": {"this_property": ["r²SCAN DFPT Raman tensors and χ⁽²⁾ with their ground state (8 atoms, 4×4×4 k-mesh, 11×11×11 k-mesh for the density and further k-points of its own for the field's response): 4.4 min on 16 vCPUs (AMD EPYC).", "r²SCAN+rVV10 finite-difference Γ-point phonons with their ground state (8 atoms, 147 k-points): 47 s on 16 vCPUs (AMD EPYC).", "r²SCAN DFPT permittivity and Born charges with their ground state (8 atoms, 147 k-points, 8×8×8 k-mesh for the density and further k-points of its own for the field's response): 83 s on 16 vCPUs (AMD EPYC).", "Together these used 1.8 vCPU-hours."]}}